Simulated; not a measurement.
{"formula": "SrSi7P10", "space_group": "P1", "property": "point defect", "of": {"defect": "interstitial Sr"}, "method": {"name": "HSE06 supercell at one k-point, with the atoms held where r²SCAN left them after a search in PBEsol, and corrected for its size", "program": "VASP 6.6.1, with our DFT code for the band gap and the permittivities, and pydefect 0.10.1 for the correction", "known_error": "This sort of defect wasn't checked systematically, but donors' levels deeper than 0.1 eV were 0.3 eV from measured ones on average, and anion vacancies' 0.5 eV."}, "notes": ["Charges from +2 to 0 were calculated, in a supercell of 54 atoms whose images lie 9.5 Å apart. There, at one mean-value k-point, away from Γ, VASP relaxed six defect structures with PBEsol, and then, with r²SCAN, the best at each charge that the defect held. A relaxation stops, often at its first step in the second functional, once it is predicted to gain under 4 meV more in the first or 8 meV in the second, and that gain is counted. One that runs out of steps may have up to 50 meV left. The size correction (after Kumagai and Oba) uses a static permittivity of 14.8 to 19.0 by axis.", "Only its likeliest places were calculated, so a lower one may have been missed. Only the nearest neighbours are listed, so longer bonds may be left out.", "A shallow level's depth isn't the hybrid's own, since the model takes its mass and permittivity from the study in r²SCAN."], "caution": "Some of these results are doubtful; see the notes after them.", "structure": {"cell": {"a": 6.185, "b": 8.095, "c": 8.193, "alpha": 106.77, "beta": 99.14, "gamma": 105.19}, "sites": [["Sr", "1a", -0.0001, 0.0031, 0.0009], ["Si", "1a", 0.0431, 0.8233, 0.4481], ["Si", "1a", 0.2342, 0.5837, 0.0865], ["Si", "1a", 0.4197, 0.2963, 0.7406], ["Si", "1a", 0.4875, 0.6384, 0.5226], ["Si", "1a", 0.5702, 0.0096, 0.363], ["Si", "1a", 0.6662, 0.3803, 0.1713], ["Si", "1a", 0.9501, 0.4617, 0.6196], ["P", "1a", 0.1027, 0.3513, 0.8182], ["P", "1a", 0.2136, 0.7252, 0.6468], ["P", "1a", 0.28, 0.092, 0.4569], ["P", "1a", 0.3508, 0.4269, 0.2509], ["P", "1a", 0.443, 0.8462, 0.081], ["P", "1a", 0.5452, 0.1608, 0.9139], ["P", "1a", 0.6722, 0.5546, 0.7285], ["P", "1a", 0.7579, 0.9046, 0.5586], ["P", "1a", 0.8392, 0.2518, 0.3473], ["P", "1a", 0.9161, 0.6389, 0.1644]], "relaxed_in": "r²SCAN", "starting_structure": "a calculated one from the Open Quantum Materials Database"}, "values": {"host_band_gap_eV": 1.36, "stable_charges": [2, 1, 0], "further_charges_may_be_stable": true, "transition_levels": [{"charges": "+2/+1", "above_valence_band_eV": 1.28, "below_conduction_band_eV": 0.08, "kind": "shallow donor"}, {"charges": "+1/0", "above_valence_band_eV": 1.34, "below_conduction_band_eV": 0.02, "kind": "shallow donor"}]}, "ground_state": {"method": "r²SCAN", "program": "our DFT code", "energy_above_hull_meV_per_atom": 0, "magnetic_order": "none"}, "notes_on_the_results": {"notes": ["VASP then ran HSE06 on two of the defect's structures and on the perfect cell, with the atoms held. Those are the states that were stable in r²SCAN or might become so, and the hybrid hasn't tested any other charge. The valence-band top is the perfect cell's highest level, moved by r²SCAN's step from its k-point to the true top, and the gap of 1.4 eV is HSE06's by our DFT code.", "As the Fermi level rises through the gap, the defect's charge goes from +2 to +1, then 0. (+2/+1) is shallow: no deeper state of its electron was found, and a hydrogen-like model with a calculated band mass of 0.38 free-electron masses binds it by roughly 0.077 eV. (+1/0) is shallow: no deeper state of its electron was found, and a hydrogen-like model with a calculated band mass of 0.38 free-electron masses binds it by roughly 0.019 eV. No negative state was found to be stable in the gap.", "Counting from the valence-band top, the study from r²SCAN's energies, in the same gap, has (+2/+1) shallow, about 0.077 eV from the conduction-band bottom by a hydrogen-like model; (+1/0) shallow, about 0.019 eV from the conduction-band bottom by a hydrogen-like model.", "At a charge of +2, it has 4 P at 2.71 to 3.09 Å and 1 Sr at 3.14 Å, and one Sr atom has moved 1.2 Å away from it.", "In HSE06 some of the charge is in a band at a charge of +1, so that state is left out.", "No run was made at a negative charge, since the search stops where PBEsol shows no level of the defect's own for more electrons, so such a state isn't ruled out.", "These further numbers aren't settled. A state at a charge of +1 isn't counted, since some of the charge is in a band. If it is counted, then by HSE06's own states, at +2 and +1, (+2/+1) lies 0.15 eV below the conduction-band bottom. The energy of so spread an electron depends on the cell. At its one k-point, the perfect crystal's lowest empty level lies 0.36 eV above the conduction-band bottom, and the electron gains up to 0.12 eV by exchange with itself.", "The remaining notes are on the crystal's structure and ground state.", "At its size, the gap in r²SCAN is typically 20 to 40% too narrow, by our tests, and can be under half the real one."]}, "run_times": {"this_property": ["Our DFT code, r²SCAN single point (18 atoms, 36 k-points): 31 s on 4 vCPUs (AMD EPYC).", "Our DFT code, HSE06 single point with band energies (18 atoms, 45 k-points, bands at 5 k-points): 3.4 min on 32 vCPUs (AMD EPYC).", "Our DFT code, r²SCAN single point with band energies (18 atoms, 60 k-points, bands at 4 k-points): 13 s on 16 vCPUs (AMD EPYC).", "Our DFT code, r²SCAN DFPT Γ-point phonons, permittivity and Born charges with their ground state (18 atoms, 80 k-points, further k-points of its own for the field's response): 3.3 min on 16 vCPUs (AMD EPYC).", "pydefect, finite-size charge corrections, 7 runs: 2 to 3 s each on 4 vCPUs, summing to 16 s.", "Its runs, timed or not, include those on the perfect crystal, and the semilocal search for the defect's structures."]}}